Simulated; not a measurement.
{"formula": "LaY2SnN", "space_group": "P4/mmm", "property": "orbital make-up of the electronic states", "method": {"name": "r²SCAN, with Löwdin's projections of the states", "program": "our DFT code", "known_error": "In our tests on 61 crystals, our DFT code and VASP agreed within 0.05 eV on a centre and 1 point on a share nine times in ten, but another choice of orbitals often changes a share by 10 to 60% of itself, and typically moves a centre by 0.1 eV, or by 0.3 for an early metal's d and 0.7 for a metal's p."}, "notes": ["Our DFT code projects the states on free atoms' orbitals, made orthogonal by Löwdin's method, and our own script averages over energy, so counts and shares are approximate.", "A shell's centre is the mean energy of the middle 80% of its filled states, over all its element's atoms, and its marks are the means around their 10% and 90% points. Its count includes its share of the bonds, so a formally empty shell has one too.", "What a shell has below the lowest energy that is counted, as in the 2s bands of N, O and F, is left out, so its count can be short.", "Energies are from the Fermi level, and states are counted down to −12 eV, or −17 for Sn 5s. A shell may have gaps between its marks, so its centre is a mean and needn't be a level. Weight in a distant band can pull a mark far out, and the centre too.", "Densities of states are of both spins, and are converged to about 5%, except beside narrow peaks and in dips. Those at the Fermi level are averaged over about 0.1 eV, so beside a steep edge they take in its tail.", "The rest of the states lies in shells that aren't named, such as most elements' outer s, or in no orbital, as between the atoms. Most metals' empty p shells aren't projected on, so their neighbours' counts and shares take in part of that weight.", "The d shells of La and Y are wide enough to take in part of the neighbours' states, so their weight in the filled states and at the Fermi level can be too high.", "The f shell of La is empty in the free atom, so its count is mixed in from other states, and its weight in the filled states and at the Fermi level depends much on the projection.", "These states are calculated without spin–orbit coupling, which would split Sn 5p."], "structure": {"cell": {"a": 4.838, "c": 5.067}, "sites": [["La", "1a", 0, 0, 0], ["Y", "2e", 0, 0.5, 0.5], ["Sn", "1c", 0.5, 0.5, 0], ["N", "1b", 0, 0, 0.5]], "relaxed_in": "r²SCAN", "starting_structure": "a calculated one from the Alexandria database"}, "values": {"filled_shells": {"La 5d": {"electrons_per_atom": 2.1, "centre_eV": -2.49, "lower_mark_eV": -5.7, "upper_mark_eV": -0.3}, "La 4f": {"electrons_per_atom": 0.2, "centre_eV": -2.3, "lower_mark_eV": -4.4, "upper_mark_eV": -0.2}, "Y 4d": {"electrons_per_atom": 1.8, "centre_eV": -2.32, "lower_mark_eV": -5.4, "upper_mark_eV": -0.2}, "Sn 5s": {"electrons_per_atom": 1.3, "centre_eV": -7.76, "lower_mark_eV": -8.1, "upper_mark_eV": -7.0}, "Sn 5p": {"electrons_per_atom": 3.0, "centre_eV": -2.49, "lower_mark_eV": -3.5, "upper_mark_eV": -1.8}, "N 2p": {"electrons_per_atom": 4.0, "centre_eV": -3.85, "lower_mark_eV": -4.9, "upper_mark_eV": -2.7}}, "states_at_the_fermi_level_per_eV_per_atom": 0.65, "mean_states_per_eV_per_atom_in_ranges_from_the_fermi_level": {"−1.5 to 0 eV": 0.27, "−0.3 to 0 eV": 0.56, "0 to 0.3 eV": 0.79, "0 to 1.5 eV": 1.01}, "shares_at_the_fermi_level_percent": {"Y 4d": 57, "La 5d": 24, "Sn 5p": 6, "La 4f": 4, "N 2p": 2, "Sn 5s": 1, "the rest": 6}, "states_at_the_fermi_level_per_eV_per_atom_of_its_element": {"La 5d": 0.78, "La 4f": 0.12, "Y 4d": 0.93, "Sn 5s": 0.025, "Sn 5p": 0.19, "N 2p": 0.078}}, "ground_state": {"method": "r²SCAN", "program": "our DFT code", "energy_above_hull_meV_per_atom": 107, "magnetic_order": "none"}, "notes_on_the_results": {"notes": ["Within 1.5 eV of the Fermi level the density of states, per eV and atom and averaged over about 0.1 eV, is highest (1.55) at +0.80 eV. Within 1.5 eV of the Fermi level it is lowest (0.028) at −1.30 eV."]}, "run_times": {"this_property": ["Our DFT code, r²SCAN single point with density of states (5 atoms, 448 k-points, 2,548-point k-mesh for the density of states): 40 s on 4 vCPUs (AMD EPYC)."]}}